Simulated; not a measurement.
{"formula": "C13H8AgF3N2O3S2", "space_group": "P-1", "property": "point defect", "of": {"defect": "Cl on F's site", "site": ["F", "2i", 0.3308, 0.9179, 0.9122]}, "method": {"name": "HSE06 supercell at one k-point, with the atoms held where r²SCAN+rVV10 left them after a search in PBEsol, and corrected for its size", "program": "VASP 6.6.1, with our DFT code for the band gap and the permittivities, and pydefect 0.10.1 for the correction"}, "notes": ["Charges from +2 to −2 were calculated, in a supercell of 128 atoms whose images lie 11.4 Å apart. There, at one mean-value k-point, away from Γ, VASP relaxed 16 defect structures with PBEsol, and then, with r²SCAN+rVV10, the best at each charge that the defect held. A relaxation stops, often at its first step in the second functional, once it is predicted to gain under 4 meV more in the first or 8 meV in the second, and that gain is counted. One that runs out of steps may have up to 50 meV left. The size correction (after Kumagai and Oba) uses a static permittivity of 3.4 to 4.6 by axis. Of three sites it is on the one that is lowest at a charge of 0, by 0.01 and 0.07 eV in PBEsol. Its other charges were started only there, and on another site its levels may differ.", "VASP then ran HSE06 on one of the defect's structures and on the perfect cell, with the atoms held. Those are the states that were stable in r²SCAN or might become so, and the hybrid hasn't tested any other charge. The valence-band top is the perfect cell's highest level, moved by r²SCAN's step from its k-point to the true top, and the gap of 3.4 eV is HSE06's by our DFT code.", "An electron that might trap itself beside it wasn't sought. Only the nearest neighbours are listed, so longer bonds may be left out.", "The remaining notes are on the crystal's structure and ground state.", "r²SCAN+rVV10 puts Cu's and Ag's filled d levels too high, so such a compound's gap is typically 0.6 to 1.1 eV too narrow, and can close."], "caution": "Some of these results are doubtful; see the notes after them.", "structure": {"cell": {"a": 7.96, "b": 9.724, "c": 10.218, "alpha": 110.65, "beta": 100.42, "gamma": 97.08}, "sites": [["Ag", "2i", 0.2142, 0.3489, 0.3733], ["C", "2i", 0.0125, 0.9818, 0.1951], ["C", "2i", 0.0036, 0.7646, 0.3216], ["C", "2i", 0.1, 0.1565, 0.8742], ["C", "2i", 0.1054, 0.2633, 0.811], ["C", "2i", 0.1227, 0.0123, 0.3291], ["C", "2i", 0.1188, 0.9028, 0.3901], ["C", "2i", 0.2488, 0.5283, 0.1767], ["C", "2i", 0.3257, 0.6336, 0.1313], ["C", "2i", 0.3305, 0.1374, 0.5305], ["C", "2i", 0.3881, 0.7998, 0.833], ["C", "2i", 0.4377, 0.6383, 0.4013], ["C", "2i", 0.4667, 0.7437, 0.2255], ["C", "2i", 0.474, 0.2534, 0.6361], ["O", "2i", 0.1065, 0.6209, 0.8111], ["O", "2i", 0.113, 0.7081, 0.6149], ["O", "2i", 0.2898, 0.5266, 0.6436], ["N", "2i", 0.2407, 0.1446, 0.4125], ["N", "2i", 0.3042, 0.5306, 0.3096], ["H", "2i", 0.0147, 0.0667, 0.149], ["H", "2i", -0.0004, 0.682, 0.37], ["H", "2i", 0.1371, 0.4414, 0.1077], ["H", "2i", 0.187, 0.1818, 0.9781], ["H", "2i", 0.1964, 0.3701, 0.8654], ["H", "2i", 0.2735, 0.6295, 0.0243], ["H", "2i", 0.4743, 0.639, 0.5091], ["H", "2i", 0.4694, 0.1739, 0.8081], ["S", "2i", 0.2033, 0.6463, 0.7115], ["S", "2i", 0.2726, 0.9706, 0.5525], ["F", "2i", 0.3308, 0.9179, 0.9122], ["F", "2i", 0.4863, 0.7522, 0.9232], ["F", "2i", 0.4915, 0.8459, 0.7605]], "relaxed_in": "r²SCAN+rVV10", "starting_structure": "a measured one from the Crystallography Open Database"}, "values": {"host_band_gap_eV": 3.41, "stable_charges": [0], "transition_levels": []}, "ground_state": {"method": "r²SCAN+rVV10", "program": "our DFT code", "energy_above_hull_meV_per_atom": 294, "magnetic_order": "none"}, "notes_on_the_results": {"notes": ["The defect is neutral at every Fermi level, with no level found in the gap. No positive state was found to be stable in the gap. No negative state was found to be stable in the gap.", "Counting from the valence-band top, the study from r²SCAN+rVV10's energies, in the same gap, has no level in the gap.", "At a charge of 0, it has 1 C at 1.76 Å, where F had 1 C at 1.34 Å, and lies 0.7 Å off the site.", "HSE06 often makes so wide a gap too narrow, by a few tenths of an eV or, in the widest, by over 2 eV, so levels may lie further from one edge or both than is given, and one just inside the true gap may be missed.", "The remaining notes are on the crystal's structure and ground state.", "Its volume ends 6% smaller than in the measured structure from which it began. The calculation leaves out thermal and zero-point expansion."], "on_the_method": {"known_error": "This sort of defect wasn't checked systematically, but donors' levels deeper than 0.1 eV were 0.3 eV from measured ones on average, and anion vacancies' 0.5 eV."}}, "run_times": {"this_property": ["Our DFT code, r²SCAN single point, 2 runs (64 atoms): 12 s (18 k-points) and 35 s (80 k-points) on 16 vCPUs (AMD EPYC).", "Our DFT code, r²SCAN single point with band energies, 3 runs (64 atoms): from 25 s (36 k-points, bands at 4 k-points) to 35 s (18 k-points, bands at 65 k-points) on 16 vCPUs, summing to 86 s.", "Our DFT code, HSE06 single point with band energies (64 atoms, 12 k-points, bands at 2 k-points): 6.7 min on 32 vCPUs (Intel Xeon).", "Our DFT code, r²SCAN DFPT Γ-point phonons, permittivity and Born charges with their ground state (64 atoms, 36 k-points, further k-points of its own for the field's response): 3.7 min on 16 vCPUs (AMD EPYC).", "pydefect, finite-size charge corrections, 11 runs: 2 to 4 s each on 4 vCPUs, summing to 26 s.", "Its runs, timed or not, include those on the perfect crystal, and the semilocal search for the defect's structures."]}}